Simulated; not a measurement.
{"formula": "GdScS3", "space_group": "Pnma", "property": "the band gap in the modified Becke–Johnson potential, a semilocal stand-in for a hybrid", "method": {"name": "the mBJ potential, starting from the crystal as relaxed in r²SCAN", "program": "VASP 6.6.1", "run_in": "mBJ", "in_general": "Tran and Blaha's potential (2009) is made for gaps. It is self-consistent on the ground state's structure and magnetic order, without spin–orbit coupling. In our tests against measured gaps, it erred by 0.2 eV without bias for 29 common s–p semiconductors, where r²SCAN was 0.55 too low. mBJ averaged 0.7 too low for wide-gap insulators, 0.4 for empty d shells and 1.3 for copper(I). Open d shells can be far off. VASP gives the potential and its levels, and our own scripts find the band edges.", "caveats": ["In an insulator, potentials of this kind put the f levels of Gd too near the Fermi level. So a real gap that involves them usually comes out too small, and is often missing where the shell holds electrons. With a partly filled shell mBJ's gap can also depend on the program. In our four tests, VASP and an all-electron code differed by 0.2 eV with Gd, and by 0.6 to 1.2 with Eu or Np, in both directions.", "The authors of mBJ fitted its two parameters to the measured band gaps of 23 solids, and this crystal may have been among them."]}, "notes": ["In an insulator, potentials of this kind put the f levels of Gd too near the Fermi level. So a real gap that involves them usually comes out too small, and is often missing where the shell holds electrons. With a partly filled shell mBJ's gap can also depend on the program. In our four tests, VASP and an all-electron code differed by 0.2 eV with Gd, and by 0.6 to 1.2 with Eu or Np, in both directions."], "structure": {"cell": {"a": 7.055, "b": 9.525, "c": 6.418}, "sites": [["Gd", "4c", 0.0993, 0.25, 0.4611], ["Sc", "4a", 0, 0, 0], ["S", "4c", 0.4549, 0.25, 0.6396], ["S", "8d", 0.1855, 0.5681, 0.6769]], "relaxed_in": "r²SCAN", "starting_structure": "a measured one from the Crystallography Open Database"}, "values": {"band_gap_in_mBJ_in_eV": 1.38, "excess_of_the_least_direct_gap_over_the_band_gap_in_mBJ_in_eV": 0.02}, "notes_on_the_results": {"notes": ["Band gap in mBJ, by VASP, on the structure and in the magnetic order that r²SCAN gave: 1.38 eV, indirect, from Γ to a point near k = (0.38, 0.06, 0.5). The least direct gap is 1.40 eV, at Γ. Here k is in the reciprocal axes of the conventional cell.", "The potential's strength c, which follows from the cell's mean of |∇ρ|/ρ, is 1.25. Becke and Johnson's own potential has c = 1.", "Band gap in r²SCAN itself, by our DFT code in the ground state: 2.09 eV, direct, at Γ.", "Moments within atomic spheres in mBJ: Gd 6.86 μB (r²SCAN has 6.97)."]}, "run_times": {"this_calculation": ["VASP, mBJ ground state and band-edge search, including its r²SCAN start, with its SCF unconverged (20 atoms, 24 k-points, spin-polarised): 28 min on 16 vCPUs (AMD EPYC).", "VASP, mBJ ground state and band-edge search, including its r²SCAN start (20 atoms, 24 k-points, spin-polarised): 34 min on 16 vCPUs (AMD EPYC).", "Together these used 17 vCPU-hours."]}}